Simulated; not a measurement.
{"formula": "NbFe4Ru", "space_group": "F-43m", "property": "surface energy and work function", "of": {"face": "(1 1 1)", "terminations": ["3 Fe, with Ru at 1.47 Å beneath it as cut", "Nb, with Fe at 0.49 Å beneath it as cut"]}, "method": {"name": "r²SCAN on a slab", "program": "dft", "known_error": "In our r²SCAN tests on four faces of Fe and Ni, work functions were 0.25 to 1.0 eV too low, and Fe's mean surface energy matched measurement; other magnets' are untested."}, "notes": ["The slab was started in the crystal's magnetic order, and no other was tried at the face.", "The surface stress is rough: in our test on one face of a metal, it went from 0.8 to 1.9 N/m with the mesh and the thickness.", "The moments are sizes, for each element's outermost atoms, however deep those lie. Each is within a sphere whose radius is about 0.4 of its atom's shortest bond, so a change in that bond at the face changes the value by that alone.", "The cut breaks 29.9 Nb–Fe (2.82 Å), 14.9 Fe–Fe (2.41 Å), 14.9 Fe–Ru (2.82 Å) and 5.0 Nb–Ru (2.95 Å) bonds per nm², for the two new faces together.", "The slab's two sides differ, so its energy and stress are their means, and any pair of numbers is in the order of the terminations.", "The slab is bare and stoichiometric. A learned potential (PET-OMat) chose its cut and starting positions, from which r²SCAN relaxed it, with its middle held. A reconstruction may have been missed, and no other thickness was tried.", "The remaining notes are on the crystal's structure and ground state.", "r²SCAN puts the magnetic metals Cr, Fe and Co too low in energy beside many of their compounds, so one that has been made can seem unstable, most of all where that element is among its competing phases.", "r²SCAN can give a metal moments that are too large, or that the real one lacks, and can choose the wrong order."], "caution": "The crystal's structure or ground state is in some doubt; see the notes after the results.", "values": {"mean_surface_energy_J_per_m2": 2.71, "work_function_eV": [4.48, 4.18], "mean_tensile_surface_stress_averaged_over_directions_N_per_m": 2.7, "outer_atoms_move_out_from_slab_middle_A": [{"Fe": -0.04}, {"Nb": -0.23}], "moment_within_spheres_of_topmost_atoms_μB": [{"Fe": 2.95, "Ru": 1.37, "Nb": 0.67}, {"Fe": 3.03, "Ru": 1.19, "Nb": 0.91}], "their_moment_within_spheres_in_the_crystal_μB": [{"Fe": 2.73, "Ru": 1.41, "Nb": 0.56}, {"Fe": 2.73, "Ru": 1.41, "Nb": 0.56}]}, "structure": {"cell": {"a": 6.812}, "sites": [["Nb", "4a", 0, 0, 0], ["Fe", "16e", 0.6248, 0.6248, 0.6248], ["Ru", "4c", 0.25, 0.25, 0.25]], "relaxed_in": "r²SCAN", "starting_structure": "a calculated one from the Alexandria database", "slab": {"atoms": 18, "thickness_A": 11.8, "surface_cell": {"a": 4.82, "b": 4.82, "gamma": 120.0}}}, "ground_state": {"method": "r²SCAN", "program": "dft", "energy_above_hull_meV_per_atom": 70, "magnetic_order": "ferrimagnetic"}, "notes_on_the_results": {"notes": ["Another cut of this face gives 2.62 J/m², as the mean of its two sides.", "The remaining notes are on the crystal's structure and ground state.", "The ground state leaves out spin–orbit coupling, which is strong on Ru, and can change or remove the moments, and with them the order and any gap."]}, "run_times": {"this_property": ["The learned potential PET-OMat, first guess at the structure, which DFT may not use (6 atoms): 10 s on 4 vCPUs (Intel Xeon).", "The learned potential PET-OMat, screening and relaxations of candidate slabs, 3 runs (at most 96 atoms): from 31 s (1 face) to 2.4 min (7 faces) on 16 vCPUs, summing to 3.6 min.", "r²SCAN relaxation in a fixed cell, 8 runs (spin-polarised, cell with vacuum): from 35 s (18 atoms, 64 k-points, 4 steps) to 6.9 min (60 atoms, 24 k-points, 5 steps) on 16 vCPUs (Intel Xeon), summing to 27 min.", "r²SCAN single point, 12 runs (spin-polarised): from 73 s (18 atoms, 144 k-points, cell with vacuum) to 13 min (60 atoms, 49 k-points, cell with vacuum) on 16 vCPUs, summing to 50 min.", "r²SCAN single point, 2 runs (6 atoms, spin-polarised): 3.8 min (2,448 k-points) and 4.4 min (2,880 k-points) on 4 vCPUs (Intel Xeon).", "Together these used 22 vCPU-hours.", "These runs were for 8 cuts of its faces together."]}}